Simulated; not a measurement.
{"formula": "YCmSe3", "space_group": "Cmcm", "property": "relaxed structure and formation energy", "method": {"name": "r²SCAN+rVV10", "program": "dft", "known_error": "On compounds of Pa to Cm in our tests, with or without rVV10, it missed over 50 measured formation enthalpies by 0.07 to 0.08 eV per atom and 147 volumes by 2.2% on average."}, "notes": ["DFT took every step of the relaxation. No distortion of lower symmetry was looked for, except any that an order of spins or orbitals brings, so the crystal may be unstable against one.", "The values with spin–orbit coupling rest on a further run, with no atom moved and the spins started along c. All the others leave it out. With Pa to Cm we haven't tested the coupling's effect on the formation energy against measurement, and it can differ much between functionals and between programs.", "The hull is built from a list of measured and predicted phases of these elements, in the same method. Most of those were relaxed by a learned potential and then loosely by DFT, which in a few left the potential's cell as it was.", "In our tests the cohesive energies of 22 transition metals missed by 0.4 eV per atom on average, and a compound carries its elements' errors in proportion.", "In our tests the cohesive energies of Th to Cm missed by up to 1 eV per atom.", "The density takes Cm's mass number as 247.", "A label such as Se1 counts that element's sites, in the structure's order.", "Nearly all the compounds of Cm from which the hull is built are copies of like elements' compounds, so a missing competing phase is likelier than usual.", "Curium has no stable isotope, so this crystal is radioactive.", "Its gap is called direct or indirect in the zone of the magnetic cell, which is twice as large as the crystal's primitive cell and folds its bands.", "r²SCAN+rVV10 can choose the wrong magnetic order, or give one to a crystal that really has none."], "caution": "Some of these results are doubtful; see the notes after them.", "structure": {"cell": {"a": 3.998, "b": 13.146, "c": 9.979}, "sites": [["Y", "4a", 0, 0, 0], ["Cm", "4c", 0, 0.25, 0.25], ["Se", "4c", 0, 0.9072, 0.25], ["Se", "8f", 0, 0.3543, 0.567]], "relaxed_in": "r²SCAN+rVV10", "before_relaxation": {"source": "a guess, made by putting other elements into another crystal's structure, with its cell estimated from like compounds, by learned potentials and a fit to DFT's volumes", "space_group": "Cmcm", "cell": {"a": 4.028, "b": 13.155, "c": 9.995}, "sites": [["Y", "4a", 0, 0, 0], ["Cm", "4c", 0, 0.2514, 0.25], ["Se", "4c", 0, 0.9102, 0.25], ["Se", "8f", 0, 0.355, 0.5649]]}}, "values": {"formation_energy_eV_per_atom": -2.122, "energy_above_hull_meV_per_atom": 11, "cohesive_energy_eV_per_atom": 5.44, "band_gap_eV": 0.84, "gap_is_direct": true, "least_direct_gap_eV": 0.84, "density_g_per_cm3": 7.26, "volume_Å3_per_atom": 26.22, "magnetic_order": "antiferromagnetic", "kind_of_order_is_decided_in_this_method": false, "net_moment_μB_per_formula_unit": 0.0, "formation_energy_with_spin_orbit_eV_per_atom": -2.106, "band_gap_with_spin_orbit_eV": 0.77, "dimensions_of_bonding": 3, "is_polar": false, "nearest_neighbours_Å": {"Y–Se": 2.78, "Cm–Se": 2.88}, "neighbours": {"Y": "6 Se (2 at 2.78 and 4 at 2.85 Å) [YSe₆ octahedron, angles 85 to 95°]", "Cm": "8 Se (2 at 2.88, 4 at 3.03 and 2 at 3.45 Å)", "Se1": "2 Y at 2.78 Å and 2 Cm at 2.88 Å", "Se2": "2 Y at 2.85 Å and 3 Cm (2 at 3.03 and 1 at 3.45 Å)"}, "shortest_distances_of_other_pairs_Å": {"Y–Y": 4.0, "Cm–Cm": 4.0}, "lowest_mixture_of_other_formulas": [{"formula": "Y3CmSe6", "space_group": "P2_1/m", "share_of_atoms": 0.667, "formation_energy_eV_per_atom": -2.164, "structure_is_by_analogy": true}, {"formula": "Cm2Se3", "space_group": "Pnma", "share_of_atoms": 0.333, "formation_energy_eV_per_atom": -2.073, "structure_is_by_analogy": true}], "energy_above_that_mixture_meV_per_atom": 11}, "notes_on_the_results": {"notes": ["Through its 6 Se, Y shares edges with 2 Y and 6 Cm, and corners with 2 Y (Y–Se–Y 128°) and 4 Cm. Through its 8 Se, Cm shares faces with 2 Cm, edges with 6 Y and 4 Cm, and corners with 4 Y.", "The formation energy is relative to hcp Y (ferromagnetic in r²SCAN+rVV10, unlike the real metal; the moments lower that metal by about 40 meV per Y atom), antiferromagnetic distorted double hcp Cm and trigonal Se.", "Another structure of this formula, one built by analogy with a form of SmLuSe₃, in space group P2_1/m, lies 8 meV per atom below the crystal. That structure has a formation energy of −2.130 eV per atom and 26.7 Å³ per atom, and is listed with 20 atoms in its primitive cell. On its own mesh of k-points, that structure's gap is 1.1 eV in r²SCAN+rVV10 (a full calculation may find another magnetic order, and a gap that differs by about 1 eV).", "The relaxed crystal is itself among the listed phases, one built by analogy with a form of NdLuSe₃.", "The magnetic order is undecided, since the lowest states are too close to rank with confidence.", "The gap depends on the order: in r²SCAN+rVV10 and on the same k-points, another state, with a net moment of 7.0 μB per formula unit, has a gap that is 0.08 eV narrower.", "At its size, the gap in r²SCAN+rVV10 is typically 20 to 40% too narrow, by our tests, and can be under half the real one."]}, "run_times": {"relaxation_and_ground_state": ["r²SCAN+rVV10 single point, 5 runs (10 atoms, spin-polarised): from 68 s (81 k-points, light settings) to 1.8 min (48 k-points) on 4 vCPUs (Intel Xeon), summing to 6.7 min.", "r²SCAN+rVV10 single point, 8 runs (spin-polarised): from 14 s (20 atoms, 40 k-points, light settings) to 79 s (20 atoms, 80 k-points) on 16 vCPUs, summing to 5.3 min.", "r²SCAN+rVV10 relaxation (10 atoms, 80 k-points, spin-polarised, 6 steps): 2.5 min on 16 vCPUs (Intel Xeon).", "r²SCAN+rVV10 single point with band energies, 3 runs (20 atoms, spin-polarised): from 53 s (80 k-points, bands at 4 k-points) to 2.5 min (80 k-points, bands at 77 k-points) on 16 vCPUs, summing to 4.4 min.", "r²SCAN+rVV10+SOC single point with band energies (20 atoms, 32 k-points, bands at 10 k-points): 13 min on 16 vCPUs (Intel Xeon).", "Together these used 7.2 vCPU-hours."]}}